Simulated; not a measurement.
{"formula": "AgMg2WO6", "space_group": "P1", "property": "lattice thermal conductivity", "of": {"temperature_K": 600}, "method": {"name": "the phonons' Boltzmann equation with three-phonon, four-phonon and isotope scattering but none by spins, and wave-like tunnelling between branches, on forces from r²SCAN", "program": "The DFT code, phono3py 4.13 and FourPhonon 1.3, with our own scripts for the force constants", "known_error": "In our test of r²SCAN near 300 K on 7 crystals with such strongly damped phonons, it was typically a factor of 1.4 from the measured value, and mostly too low. None of those was a metal or a magnet, or held hydrogen."}, "notes": ["The crystal is taken as perfectly ordered, and any mixing of its elements on one kind of site, as in a solid solution, would usually lower the conductivity, and greatly if their masses differ widely.", "The conductivity is a mean over directions, for the perfect lattice as it is at 0 K, whether or not that survives to this temperature.", "The forces are those of the ferromagnetic state that was calculated, at 0 K. Heat that the spins carry is left out, and so is their scattering of phonons. That scattering would lower the lattice's part, above all where the spins are disordered. In our test at 300 K, MnF₂, MnO and MnTe, and NiO and Fe₂O₃ with a U, came out at 0.7 to 1.4 times their measured conductivities, but Cr₂O₃ at 3.4 times.", "The strongest bonds set the cubic forces' share, which says little of a loosely held atom.", "The carriers' medians are weighted by the heat that each mode carries, and that of the free path needn't be the product of the other two. These medians follow whichever modes still carry the heat, so more scattering can raise them.", "Branches are counted from the lowest at each wavevector.", "The phonons' mesh has 891 wavevectors, and a listed mode's share of the heat is that of all its equivalent wavevectors together. The modes nearest Γ also stand for the longer waves that the mesh misses, so their shares, and those of the lowest frequencies, depend on the mesh. The four-phonon rates are sampled at random, so the lifetime and share of a mode that is scattered mostly that way can be far off.", "Tunnelling between branches is in the conductivity, and is left out of the shares of the heat and of the medians.", "The heat capacity and the diffusivity too are the vibrations' alone.", "Wavevectors q are in the reciprocal axes of the conventional cell.", "The values leave out spin–orbit coupling.", "The remaining notes are on the crystal's structure and ground state.", "r²SCAN can choose the wrong magnetic order, or give one to a crystal that really has none."], "caution": "Some of these results are doubtful; see the notes after them.", "values": {"conductivity_W_per_m_K": 2.0, "conductivity_by_axis_W_per_m_K": {"a": 2.3, "b": 2.0, "c": 2.3}, "principal_conductivities_W_per_m_K": [1.4, 2.2, 2.4], "isotopically_pure_conductivity_W_per_m_K": 2.0, "conductivity_in_100_nm_grains_W_per_m_K": 1.8, "conductivity_by_axis_within_one_100_nm_grain_W_per_m_K": {"a": 2.0, "b": 1.7, "c": 1.9}, "frequency_below_which_heat_is_carried_in_100_nm_grains_cm-1": {"50%": 61, "90%": 231}, "percent_of_heat_by_the_lowest_three_branches_in_100_nm_grains": 81, "lattice_thermal_diffusivity_mm2_per_s": 0.6, "isochoric_heat_capacity_MJ_per_m3_K": 3.38, "heat_carriers": {"median_free_path_nm": 12, "median_speed_km_per_s": 2.9, "median_lifetime_ps": 3.6, "percent_of_heat_capacity_that_carries_half_the_heat": 0.47}, "frequency_below_which_heat_is_carried_cm-1": {"50%": 52, "90%": 150}, "percent_of_heat_by_frequency_cm-1": {"0 to 50": 44, "50 to 100": 39, "100 to 150": 7, "150 to 200": 1, "200 to 250": 2, "250 to 300": 2, "300 to 350": 2, "over 350": 4}, "percent_of_heat_by_branch": {"1": 22, "2": 34, "3": 28, "4": 3, "5": 1, "6": 2, "7 to 30": 10}, "modes_that_carry_the_most_heat": [{"branch": 3, "at": "q = (0, 0, 1/9)", "equivalent_wavevectors": 2, "frequency_cm-1": 44, "speed_km_per_s": 5.5, "lifetime_ps": 13, "percent_of_heat": 4.1}, {"branch": 3, "at": "q = (1/11, 1/9, 0)", "equivalent_wavevectors": 2, "frequency_cm-1": 48, "speed_km_per_s": 5.9, "lifetime_ps": 7.5, "percent_of_heat": 2.7}, {"branch": 3, "at": "q = (1/11, 0, 0)", "equivalent_wavevectors": 2, "frequency_cm-1": 40, "speed_km_per_s": 5.5, "lifetime_ps": 8.7, "percent_of_heat": 2.5}, {"branch": 2, "at": "q = (1/11, 1/9, 1/9)", "equivalent_wavevectors": 2, "frequency_cm-1": 30, "speed_km_per_s": 3.3, "lifetime_ps": 22, "percent_of_heat": 2.3}, {"branch": 3, "at": "q = (0, 1/9, 1/9)", "equivalent_wavevectors": 2, "frequency_cm-1": 51, "speed_km_per_s": 5.7, "lifetime_ps": 6.5, "percent_of_heat": 2.2}, {"branch": 1, "at": "q = (1/11, 0, −1/9)", "equivalent_wavevectors": 2, "frequency_cm-1": 28, "speed_km_per_s": 3.3, "lifetime_ps": 20, "percent_of_heat": 2.0}, {"branch": 2, "at": "q = (1/11, 0, −1/9)", "equivalent_wavevectors": 2, "frequency_cm-1": 31, "speed_km_per_s": 3.3, "lifetime_ps": 17, "percent_of_heat": 1.8}, {"branch": 2, "at": "q = (0, 1/9, 0)", "equivalent_wavevectors": 2, "frequency_cm-1": 28, "speed_km_per_s": 3.7, "lifetime_ps": 13, "percent_of_heat": 1.7}], "heat_capacity_weighted_anharmonic_linewidth_percent_of_frequency": 7.1, "cubic_forces_at_classical_thermal_displacements_percent_of_harmonic": 24, "four_phonon_percent_of_heat_carrying_phonons_scattering": 15, "tunnelling_percent_of_conductivity": 28}, "structure": {"cell": {"a": 5.146, "b": 5.293, "c": 5.548, "alpha": 62.98, "beta": 89.65, "gamma": 61.29}, "sites": [["Ag", "1a", 0, 0, 0], ["Mg", "1a", 0.28, 0.4323, 0.8562], ["Mg", "1a", 0.782, 0.4368, 0.3603], ["W", "1a", 0.4881, 0.0266, 0.4669], ["O", "1a", 0.0888, 0.2411, 0.1747], ["O", "1a", 0.2143, 0.2119, 0.6518], ["O", "1a", 0.4325, 0.4494, 0.1929], ["O", "1a", 0.5269, 0.6122, 0.6206], ["O", "1a", 0.664, 0.9146, 0.1799], ["O", "1a", 0.8561, 0.905, 0.6653]], "relaxed_in": "r²SCAN", "starting_structure": "a calculated one from the Materials Project"}, "ground_state": {"method": "r²SCAN", "program": "dft", "energy_above_hull_meV_per_atom": 96, "magnetic_order": "ferromagnetic"}, "notes_on_the_results": {"notes": ["The force constants were fitted to the forces in 296 randomly displaced supercells, without the long-range forces of Born charges, which couldn't be calculated.", "The direction of the lowest principal value lies 13° from the normal to a and c.", "The conductivity would be 14% higher without four-phonon scattering, and unchanged in the relaxation-time approximation.", "Our own correction for the longest sound waves, which phono3py's mesh samples poorly, gives 12% of the conductivity.", "The grains' walls are taken to scatter every phonon. The conductivity in grains includes 0.57 W/(m K) of tunnelling, which was calculated again with the walls' scattering added to the modes' widths. The values by axis within one grain include tunnelling.", "Tunnelling isn't calculated again for the mean values without four-phonon scattering and with one isotope of each element, but is held at 0.57 W/(m K).", "By the fitted force constants, the lowest optical mode at Γ is 110 cm⁻¹, with 69% of its kinetic energy on Ag, 16% on W and 11% on O; and the lowest mode of the waves that double the cell, at q = (1/2, 1/2, 0), is 67 cm⁻¹, with 60% of its kinetic energy on W, 24% on O and 11% on Mg. A mode can be low because its atoms are heavy, so these shares needn't show which atom is held most loosely.", "At 600 K its phonons are strongly damped. Heat then also shifts their frequencies, which is left out, and can change the value by a third or more.", "A separate calculation of its harmonic spectrum, by frozen waves, found no imaginary mode at its own wavevectors.", "The remaining notes are on the crystal's structure and ground state.", "Learned potentials relaxed some other structures of this formula and put them higher, and DFT didn't calculate them, so one may still be lower.", "Without a U, the gap in r²SCAN of a compound with moments on an open d shell can be several times too narrow."]}, "run_times": {"this_property": ["Drawing of randomly displaced supercells: 2 s on 4 vCPUs (AMD EPYC).", "r²SCAN single point, 300 runs (spin-polarised): from 15 s (30 atoms, 45 k-points) to 3.5 min (50 atoms, 50 k-points) on 16 vCPUs, summing to 5.2 h.", "PBEsol+U single point, 4 runs (10 atoms, spin-polarised): from 12 s (48 k-points, light settings) to 27 s (100 k-points) on 4 vCPUs (Intel Xeon), summing to 67 s.", "PBEsol+U single point, 2 runs (10 atoms, spin-polarised): 25 s (384 k-points) and 38 s (7×7×7 k-mesh) on 16 vCPUs (Intel Xeon).", "PBEsol+U search for the lowest filling of the orbitals, 2 runs (10 atoms, 3×3×3 k-mesh, spin-polarised, light settings): 9 to 13 s each on 4 vCPUs (Intel Xeon).", "PBEsol+U relaxation (10 atoms, 180 k-points, spin-polarised, 8 steps): 54 s on 16 vCPUs (Intel Xeon).", "PBEsol+U single point with band energies, 2 runs (10 atoms, 7×7×7 k-mesh, spin-polarised): 20 s (bands at 22 k-points) and 50 s (bands at 586 k-points) on 16 vCPUs (Intel Xeon).", "phono3py and FourPhonon, phonon Boltzmann transport with three-phonon scattering and randomly sampled four-phonon processes, after a fit of force constants to given forces (10 atoms, 891 three-phonon q-points): 17 min on 16 vCPUs (AMD EPYC).", "Together these used 89 vCPU-hours."]}}